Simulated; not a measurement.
{"formula": "HfTaB4", "space_group": "Immm", "property": "Bader charges", "method": {"name": "r²SCAN, with Bader's analysis of the density", "program": "our DFT code", "known_error": "In our tests on over 100 crystals, our DFT code's and VASP's mean charges of an element differed by 0.01 e in the median, and by about 0.3 e at most, in perchlorates, where our DFT code's match a calculation with all the electrons."}, "notes": ["A Bader charge is not an oxidation state: in a salt it's usually smaller, and in an alloy it also counts how the atoms share the space.", "Our own script averages the atoms' charges, and gives any maximum of the density on a bond between two like atoms of a non-metal or metalloid to those atoms.", "Electrons between the atoms, as in an electride, count as an atom's unless the density has a maximum there.", "The values leave out spin–orbit coupling."], "structure": {"cell": {"a": 3.116, "b": 5.385, "c": 6.763}, "sites": [["Hf", "2a", 0, 0, 0], ["Ta", "2c", 0.5, 0.5, 0], ["B", "8l", 0, 0.3337, 0.2498]], "relaxed_in": "r²SCAN", "starting_structure": "a calculated one from the Open Quantum Materials Database"}, "values": {"mean_charges_e": {"Hf": 1.7, "Ta": 1.48, "B": -0.8}, "mean_basin_volumes_Å3": {"Hf": 10.9, "Ta": 11.9, "B": 8.5}}, "ground_state": {"method": "r²SCAN", "program": "our DFT code", "energy_above_hull_meV_per_atom": 23, "magnetic_order": "none"}, "run_times": {"this_property": ["Our DFT code, r²SCAN single point with Bader charges (6 atoms, 1,728 k-points): 25 s on 4 vCPUs (AMD EPYC)."]}}